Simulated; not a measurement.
{"formula": "ZnF2", "space_group": "P4_2/mnm", "property": "elastic stiffness", "method": {"name": "r²SCAN, from the stresses under strains of about 1% with the atoms relaxed, at 0 K", "program": "dft", "known_error": "In our tests of r²SCAN on semiconductors and insulators without moments, the bulk modulus was typically 6% from the measured one (167 crystals), and the shear modulus 4%, mostly too high (57)."}, "notes": ["The constants are the independent ones, in Voigt's notation, with x along a and y in the plane of a and b.", "The first three moduli are a polycrystal's, as Hill's means of Reuss's and Voigt's bounds, and they give the sound speeds and the Debye temperature. The hydrostatic bulk modulus is a single crystal's, in the limit of zero pressure. The minimum conductivity is Cahill's estimate of what vibrations alone would carry in the same solid fully disordered, at high temperature, and isn't the crystal's.", "An elastically stable crystal can still have unstable vibrations.", "The remaining notes are on the crystal's structure and ground state.", "The gap of a halide in r²SCAN is typically 25 to 35% too narrow, by our tests."], "caution": "Some of these results are doubtful; see the notes after them.", "structure": {"cell": {"a": 4.704, "c": 3.126}, "sites": [["Zn", "2a", 0, 0, 0], ["F", "4f", 0.3032, 0.3032, 0]], "relaxed_in": "r²SCAN", "starting_structure": "a measured one from the Crystallography Open Database"}, "values": {"bulk_modulus_GPa": 117, "shear_modulus_GPa": 37.5, "young_modulus_GPa": 102, "poisson_ratio": 0.36, "elastically_stable": true, "elastic_constants_GPa": {"C11": 133, "C12": 105, "C13": 97.6, "C33": 206, "C44": 37.7, "C66": 85.8}, "density_g_per_cm3": 4.96, "hydrostatic_bulk_modulus_GPa": 115, "bulk_modulus_bounds_GPa": [115, 119], "shear_modulus_bounds_GPa": [31.3, 43.7], "universal_anisotropy_index": 2.0, "bulk_over_shear_modulus": 3.12, "young_moduli_along_x_y_z_GPa": [47.2, 47.2, 126], "linear_compressibilities_along_x_y_z_per_TPa": [3.64, 3.64, 1.41], "longitudinal_sound_speed_km_per_s": 5.8, "transverse_sound_speed_km_per_s": 2.75, "mean_sound_speed_km_per_s": 3.09, "debye_temperature_K": 408, "minimum_lattice_thermal_conductivity_W_per_m_K": 1.2}, "measured": ["The measured elastic constants are C₁₁ = 125.5 GPa, C₁₂ = 91.8 GPa, C₁₃ = 83 GPa, C₃₃ = 192.2 GPa, C₄₄ = 39.5 GPa and C₆₆ = 80.7 GPa (quoted by Gan et al., arXiv:2209.10087, 2022).", "Crystals usually soften as they warm, so a modulus that is measured at room temperature tends to lie below the true one at 0 K.", "Measured: C11 125.5 GPa.", "Measured: C12 91.8 GPa.", "Measured: C13 83 GPa.", "Measured: C33 192.2 GPa.", "Measured: C44 39.5 GPa.", "Measured: C66 80.7 GPa.", "Measured: Debye temperature 280 K (rutile, powder, effective value, low temperature, Mössbauer and specific heat).", "Measured: Debye temperature 294 K (rutile, from Moessbauer effect, Zn-67 Moessbauer).", "Measured: Debye temperature 416.7 K (rutile, 296 K, from elastic constants, from Hill average sound velocities at room temperature, ultrasonic pulse).", "Measured: Poisson's ratio 0.341 (rutile, 298 K, Hill average of single-crystal constants, ultrasonic pulse).", "Measured: bulk modulus 109.57 GPa (rutile, 298 K, isothermal, Hill average of single-crystal constants, ultrasonic pulse).", "Measured: bulk modulus 105 GPa.", "Measured: density 4.84 g/cm³ (tetragonal).", "Measured: density 4.95 g/cm³ (rutile, 296 K, X-ray density).", "Measured: longitudinal speed of sound 5.643 km/s (rutile, 296 K, isotropic Hill average from single-crystal elastic constants, ultrasonic pulse).", "Measured: longitudinal speed of sound 5.737 km/s (rutile, 298 K, Hill average of single-crystal constants, ultrasonic pulse).", "Measured: shear modulus 39.33 GPa (rutile, 298 K, Hill average of single-crystal constants, ultrasonic pulse).", "Measured: shear modulus 39.4 GPa.", "Measured: transverse speed of sound 2.82 km/s (rutile, 296 K, isotropic Hill average from single-crystal elastic constants, ultrasonic pulse)."], "ground_state": {"method": "r²SCAN", "program": "dft", "energy_above_hull_meV_per_atom": 0, "magnetic_order": "none"}, "notes_on_the_results": {"notes": ["The crystal is so anisotropic that its polycrystal's shear modulus, and what follows from that, is only a rough guide."]}, "run_times": {"this_property": ["r²SCAN relaxation in a fixed cell for the elastic constants, 5 runs (6 atoms, 250 k-points): from 3 s (1 step) to 23 s (5 steps) on 4 vCPUs, summing to 66 s."]}}